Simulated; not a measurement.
{"formula": "MnP2O7", "space_group": "P6_3/m", "property": "band gap and magnetic moments under pressure", "method": {"name": "r²SCAN+U (U = 1.7 eV on Mn), from cells of slightly less and more volume with the shape and atoms relaxed, at 0 K", "program": "dft", "known_error": "In our tests of r²SCAN on nine mostly stiff crystals without moments, the gap's dE/d ln V was on average 1.0 eV from the measured one and its dE/dP 7 meV per GPa, though a soft crystal's error per GPa can be many times that, and those tests say nothing of a magnet's slopes."}, "notes": ["The remaining notes are on the crystal's structure and ground state.", "In our tests on oxides, the gap in r²SCAN with a U missed measured ones by 0.5 eV on average, and was about as often too wide as too narrow.", "r²SCAN+U can choose the wrong magnetic order, or give one to a crystal that really has none."], "caution": "The crystal's structure or ground state is in some doubt; see the notes after the results.", "structure": {"cell": {"a": 4.795, "c": 12.298}, "sites": [["Mn", "2b", 0, 0, 0], ["P", "4f", "1/3", "2/3", 0.1225], ["O", "2c", "1/3", "2/3", 0.25], ["O", "12i", 0.0527, 0.3409, 0.0897]], "relaxed_in": "r²SCAN+U (U = 1.7 eV on Mn)", "starting_structure": "a calculated one from the Materials Project"}, "values": {"gap_slope_with_pressure_meV_per_GPa": 40.8, "gap_slope_with_log_volume_eV": -2.94, "least_direct_gap_slope_with_log_volume_eV": -3.63, "log_moment_slope_with_log_volume": 0.15, "hydrostatic_bulk_modulus_GPa": 71.9}, "ground_state": {"method": "r²SCAN+U", "program": "dft", "energy_above_hull_meV_per_atom": 9, "band_gap_eV": 2.44, "magnetic_order": "ferromagnetic", "kind_of_order_is_decided_in_this_method": false}, "notes_on_the_results": {"notes": ["With 2% less and more volume (steps of 0.02 in ln V), and the shape and atoms relaxed, in the same magnetic order, the pressure changes by +1.48 and −1.40 GPa, which is a bulk modulus of 71.9 GPa. Each 1% of volume changes a by 0.47% and c by 0.07%.", "The r²SCAN+U gap changes by +57 meV when squeezed and by −61 meV when stretched, so dE/d ln V is −2.94 eV and dE/dP is 40.8 meV per GPa.", "The least direct gap changes by +71 meV when squeezed and by −75 meV when stretched, so its dE/d ln V is −3.63 eV and its dE/dP is 50.4 meV per GPa.", "The integral of the spin density's size, which is 0.34 μB per atom, changes by −0.28% when squeezed and by +0.31% when stretched, so d ln m/d ln V is 0.15. The net moment doesn't change.", "The remaining notes are on the crystal's structure and ground state.", "The crystal lies 9 meV per atom above another structure of this formula, one from the Materials Project in space group P-1.", "The magnetic order is undecided, since the lowest states are too close to rank with confidence.", "The gap depends on the order: in r²SCAN+U and on the same k-points, another state, with opposed spins and no net moment, has a gap that is 0.08 eV wider."]}, "run_times": {"this_property": ["r²SCAN+U relaxation in a fixed cell, 5 runs (20 atoms, 192 k-points, spin-polarised): from 7 s (1 step) to 32 s (2 steps) on 16 vCPUs, summing to 2.0 min.", "r²SCAN+U single point with band energies, 3 runs (20 atoms, 192 k-points, spin-polarised): from 15 s to 20 s (both of those: bands at 32 k-points) on 16 vCPUs (Intel Xeon), summing to 51 s.", "Together these used 46 vCPU-minutes."]}}